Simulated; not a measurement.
{"formula": "SbI2Br3Cl6", "space_group": "C2/m", "property": "orbital make-up of the electronic states", "method": {"name": "r²SCAN+rVV10, with Löwdin's projections of the states", "program": "our DFT code", "known_error": "In our tests on 61 crystals, our DFT code and VASP agreed within 0.05 eV on a centre and 1 point on a share nine times in ten, but another choice of orbitals often changes a share by 10 to 60% of itself, and typically moves a centre by 0.1 eV, or by 0.3 for an early metal's d and 0.7 for a metal's p."}, "notes": ["Our DFT code projects the states on free atoms' orbitals, made orthogonal by Löwdin's method, and our own script averages over energy, so counts and shares are approximate.", "A shell's centre is the mean energy of the middle 80% of its filled states, over all its element's atoms, and its marks are the means around their 10% and 90% points. Its count includes its share of the bonds, so a formally empty shell has one too.", "Energies are from the valence-band top, and states are counted down to −17 eV. A shell may have gaps between its marks, so its centre is a mean and needn't be a level. Weight in a distant band can pull a mark far out, and the centre too.", "The shares of the highest filled and the lowest empty state are means over any states that are degenerate with them. Those within 0.3 eV can differ, since a flatter band nearby can outweigh that state.", "The rest of the states lies in shells that aren't named, such as most elements' outer s, or in no orbital, as between the atoms.", "These states are calculated without spin–orbit coupling, which would split Br 4p, I 5p and Sb 5p.", "The remaining notes are on the crystal's structure and ground state.", "The gap of a halide in r²SCAN+rVV10 is typically 25 to 35% too narrow, by our tests."], "caution": "The crystal's structure or ground state is in some doubt; see the notes after the results.", "structure": {"cell": {"a": 13.511, "b": 7.35, "c": 7.831, "beta": 93.28}, "sites": [["Sb", "2a", 0, 0, 0], ["I", "4i", 0.3309, 0, 0.2944], ["Br", "2d", 0, 0.5, 0.5], ["Br", "4f", 0.25, 0.25, 0.5], ["Cl", "4i", -0.0407, 0, 0.291], ["Cl", "8j", 0.1218, 0.2318, 0.0637]], "relaxed_in": "r²SCAN+rVV10", "starting_structure": "a calculated one from the Alexandria database"}, "values": {"filled_shells": {"Sb 5s": {"electrons_per_atom": 1.3, "centre_eV": -10.4, "lower_mark_eV": -15.6, "upper_mark_eV": -8.1}, "Sb 5p": {"electrons_per_atom": 2.2, "centre_eV": null, "lower_mark_eV": null, "upper_mark_eV": -4.1}, "I 5p": {"electrons_per_atom": 4.4, "centre_eV": -2.7, "lower_mark_eV": null, "upper_mark_eV": -0.3}, "Br 4p": {"electrons_per_atom": 5.1, "centre_eV": -1.95, "lower_mark_eV": -4.9, "upper_mark_eV": -0.5}, "Cl 3p": {"electrons_per_atom": 5.4, "centre_eV": -1.65, "lower_mark_eV": -4.0, "upper_mark_eV": -0.5}}, "shares_within_0.3_eV_of_the_valence_band_top_percent": {"Cl 3p": 38, "I 5p": 30, "Br 4p": 30, "the rest": 2}, "shares_within_0.3_eV_of_the_conduction_band_bottom_percent": {"I 5p": 52, "Br 4p": 41, "Cl 3p": 3, "the rest": 3}, "shares_of_the_highest_filled_state_percent": {"I 5p": 35, "Cl 3p": 35, "Br 4p": 28, "the rest": 2}, "shares_of_the_lowest_empty_state_percent": {"I 5p": 53, "Br 4p": 42, "Cl 3p": 1, "the rest": 4}}, "ground_state": {"method": "r²SCAN+rVV10", "program": "our DFT code", "energy_above_hull_meV_per_atom": 20, "magnetic_order": "none"}, "repeats": [{"of": "the analysis of the shells", "report": ["Where the record gives no value, any figure that this repeat has for it isn't a value either.", "Our own script projected VASP's r²SCAN+rVV10 states of our DFT code's structure on free atoms' orbitals, made orthogonal by Löwdin's method, so counts and shares are approximate.", "Filled states per atom, of the shells that this analysis covers, with their centre, and in brackets their mean energies around the 10% and the 90% mark: Sb 5s, 1.3 electrons at −10.39 eV (−15.58 to −8.09); Sb 5p, 2.2 electrons at −7.31 eV (−14.36 to −4.05); I 5p, 4.4 electrons at −2.69 eV (−5.62 to −0.33); Br 4p, 5.1 electrons at −1.95 eV (−4.88 to −0.48); Cl 3p, 5.4 electrons at −1.65 eV (−4.06 to −0.50).", "Energies are from the valence-band top, and states are counted down to −17 eV. A shell may have gaps between its marks, and a little weight in a distant band can pull either one far out."]}, {"of": "the analysis of the band edges", "report": ["Where the record gives no value, any figure that this repeat has for it isn't a value either.", "Our own script projected VASP's r²SCAN+rVV10 states of our DFT code's structure on free atoms' orbitals, made orthogonal by Löwdin's method, so counts and shares are approximate.", "States within 0.3 eV of the valence-band top: 37% Cl 3p, 30% I 5p and 30% Br 4p. The highest filled state itself is 35% I 5p, 34% Cl 3p and 28% Br 4p.", "States within 0.3 eV of the conduction-band bottom: 52% I 5p, 42% Br 4p, 3% Cl 3p and 3% in other orbitals. The lowest empty state itself is 53% I 5p, 42% Br 4p, 1% Cl 3p and 3% in other orbitals.", "The analysis covers only Sb 5s, Sb 5p, I 5p, Br 4p and Cl 3p, so any other shell counts among the other orbitals, however large its part."]}], "notes_on_the_results": {"notes": ["Part of Sb 5p lies far down, among the s bands, which pull its lower mark down to −14.4 eV, and can pull its centre too, which comes out at −7.34 eV, so neither is given as a value.", "Part of I 5p lies far down, among the s bands, which pull its lower mark down to −5.7 eV, so that isn't given as a value.", "The remaining notes are on the crystal's structure and ground state.", "The crystal's relaxation moved far from the starting structure."]}, "run_times": {"this_property": ["Our DFT code, r²SCAN+rVV10 single point with density of states (12 atoms, 4×4×4 k-mesh, 567-point k-mesh for the density of states): 51 s on 16 vCPUs (Intel Xeon)."]}}